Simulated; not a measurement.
{"fragment": "Cu", "formula": "Cu", "face": "θ-CuAl₂(101)", "about": "Part of a network of reactions for the thermal atomic layer deposition of CuAl2 on itself. The slab was cut from the crystal at rev-vdW-DF2's lattice (a = 6.044, c = 4.870 Å), and is 6.3 Å thick, with its lowest 42% of atoms held and Al and Cu outermost. In rev-vdW-DF2 its surface energy is 20% above that of the lowest face that was tried, (001), at chemical potentials midway between those of the film's equilibria with its two neighbouring solids. In rev-vdW-DF2's tests of this slab with Cl, CO and an adatom, a finer k-mesh than the energies' moved an energy of adsorption by up to 0.03 eV (2.5%), a wider cell (where the site was the same) by 0.01 eV (1.1%), and more held layers by 0.11 eV (10.4%), where the percentages are of those energies' mean size. By rev-vdW-DF2's static energies this ending would take up more Al even at the film's Al-poor limit, so a lone fragment here binds to a face that would probably be partly covered. The film is taken to be this form of the crystal, though it may grow in another, or be amorphous.", "method": "Plane-wave PAW DFT. rev-vdW-DF2 made the structures and vibrations, from starts that learned potentials proposed, and r²SCAN+rVV10, optB88-vdW and RPBE are single points on those structures. optB88-vdW is close kin to rev-vdW-DF2, so their agreement shows little, and RPBE has no dispersion, so it binds large fragments too weakly. A star marks what is adsorbed. Each fragment is alone in its cell on a clean face, where a film that grows is crowded and rough. Energies are electronic, with no zero-point energy unless they say so. The slab is Al48Cu24, with its lowest 30 atoms held, in a cell of 1.41 nm² by 20 Å, with a dipole correction. Its k-mesh is 2×2 shifted for structures and 3×3 shifted for energies, which are extrapolated from a Gaussian smearing of 0.2 eV. Each energy had a search for lower electronic states. rev-vdW-DF2's also tested for a magnet, and the other methods have spin only where it found one. Free molecules and solids were relaxed in rev-vdW-DF2 too, in cells and meshes of their own, and each method has one cutoff for them and the slab. Atoms count as bonded within 1.22 times the sum of their covalent radii plus 0.1 Å, and hollows of different stacking aren't told apart. Wavenumbers are with the slab held still, so by the reduced mass the stretch of a bond to one of its atoms is too low, by up to about half where that atom is much the lighter.", "search": "The learned potential PET-MAD relaxed 32 starts, which were made by docking it at random sites. Another learned potential relaxed 48 more starts. DFT relaxed 2 of the proposed structures.", "known_errors": ["Against 9 binding energies of H, O and small molecules on Ru, Rh and Ir, derived from measurements, the mean absolute error was 0.33 eV (29% of the mean size) in rev-vdW-DF2, 0.49 (43%) in r²SCAN+rVV10, 0.33 (29%) in optB88-vdW and 0.29 (25%) in RPBE. In rev-vdW-DF2, all of them were too strong. RPBE's error is mostly that of NH₃ and two alkanes, which it binds too weakly or not at all. In rev-vdW-DF2, 7 differences between them of over 0.2 eV (0.61 on average) were 25% off, and 100% had the right sign. So rev-vdW-DF2 missed our pass mark (0.2 eV and 25%, with differences under 50% off and 85% right in sign). Trends between faces are barely tested. No measured case had a halogen, a precursor or a large ligand, or was on Mo or a compound.", "A random 75 early fragments were searched again, about three times as hard and from another seed. In rev-vdW-DF2 that found a state over 0.1 eV lower (3% of a mean formation energy) in 6 of them, by at most 0.8 eV. The larger ones among them had had about 50 to 65 starts on PET-MAD, where later ones have 112."], "formation_energy_eV": {"reaction": "Cu(solid) → Cu*", "rev-vdW-DF2": 0.0, "r²SCAN+rVV10": -0.02, "optB88-vdW": 0.02, "RPBE": -0.13, "range": "0.15 eV, of values near zero (0.04 eV without RPBE)", "signs": "too near zero to tell"}, "in_rev-vdW-DF2": {"bonded": "Cu to 5 Al and 1 Cu", "bonds_to_the_slab_Å": {"Cu1–Al(s)": [2.38, 2.49, 2.6, 2.61, 2.63], "Cu1–Cu(s)": [2.57]}, "bader_charge_e": -0.99, "work_function_eV": {"clean": 4.6, "with_it": 4.6}, "d_band_centre_of_the_bonded_atoms_when_clean_eV": -3.3, "largest_move_of_a_slab_atom_Å": 0.22, "wavenumbers_cm-1": "105 121 162", "structure_Å": "Cu1 0.00 0.00 0.23; Al(s) 0.51 0.48 -2.04; Al(s) -1.55 1.90 -0.63; Al(s) 1.50 -1.97 -0.65; Cu(s) 2.51 0.34 -0.25; Al(s) 1.09 2.36 0.07; Al(s) -1.98 -1.50 0.03"}, "run_times": ["a search for a fragment's poses with the learned potential PET-MAD (73 atoms): 75 s on 16 vCPUs (AMD EPYC).", "relaxations with a learned potential, and not DFT (73 atoms): 5 s on one shared H100.", "rev-vdW-DF2 relaxation of a slab, 3 runs (72 to 73 atoms): 53 to 292 s each on 16 vCPUs (AMD EPYC, Intel Xeon).", "rev-vdW-DF2 single point on a slab, with a search for lower electronic states, 3 runs (72 to 73 atoms): 13 to 561 s each on 16 vCPUs (AMD EPYC, Intel Xeon).", "r²SCAN+rVV10 single point on a slab, with a search for lower electronic states, 2 runs (72 to 73 atoms): 109 to 148 s each on 16 vCPUs (AMD EPYC, Intel Xeon).", "optB88-vdW single point on a slab, with a search for lower electronic states, 2 runs (72 to 73 atoms): 34 to 60 s each on 16 vCPUs (AMD EPYC, Intel Xeon).", "RPBE single point on a slab, with a search for lower electronic states, 2 runs (72 to 73 atoms): 32 to 50 s each on 16 vCPUs (Intel Xeon).", "rev-vdW-DF2 force constants of an adsorbate by finite differences in the DFT code (73 atoms): 97 s on 16 vCPUs (Intel Xeon)."]}